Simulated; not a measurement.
{"material": "amorphous SiO₂/largely crystalline HfO₂ with an oxide layer of 50% La and 50% Li", "family": "dipole layers between amorphous silica and largely crystalline hafnia", "design": {"dopant": "La", "codopant": "Li", "share": 50}, "added_cations_1e14_per_cm2": {"La": 3.63, "Li": 3.63}, "method": "Learned potentials made this structure. NEP89 quenched the two films, and PET-MAD relaxed them, and then, with every mass set to 25 u, melted the middle of the stack at 5000 K, held it at 3200 K for 4.5 ps, cooled it to 1400 K in 9 ps and then to 100 K, and relaxed it. r²SCAN at 500 eV (PAW, Γ point, dipole correction) then relaxed it for up to 12 steps, towards 0.12 eV/Å. Atoms tagged 0 stayed where the potentials put them, and those tagged 2 moved as one body. The undoped stacks' and crystalline oxides' values were calculated beforehand in the DFT code, with the same PAW files. A threshold shift is the vacuum step of a blank, which is the same stack with a layer of HfO₂, less this stack's.", "check_against_measurements": "This method missed its check: for six elements, differences between mean shifts were 0.32 V off, where 0.25 was allowed and predicting no change gives 0.44. That supports a large change's direction, and not its size. The other quantities are unchecked. No measured shift was compared for Li.", "limits": "There is no silicon channel, gate metal or fixed charge, and the layer was put at the interface by hand. The potentials have no explicit long-range electrostatics. PET-MAD's energies favour large dipoles more than r²SCAN's do, so it probably exaggerates differences between layers. The slab's free faces can set its gap. The melt's height is fixed by an assumed volume for each oxide, which the added thickness mostly repeats.", "note": "This is one small glass. Its step scatters from glass to glass by 0.6 to 1.2 V, depending on the layer, so only the mean of many is a prediction. A state's shares are as the DFT code divides it among the atoms, and another division would give other shares.", "zero_of_the_shifts": "The blank only adds HfO₂ to HfO₂, which should shift nothing, yet its vacuum step lies 0.26 ± 0.05 V from that of the stack with no layer, for an unknown cause. So the zero of these shifts is unsure by about that much, and those from the blank were mostly more negative than the measured ones.", "threshold_shift_of_all_cells_V": {"mean": -0.989, "standard_error": 0.079, "cells": 128, "mean_from_the_stack_with_no_layer": -0.724}, "r2SCAN": {"vacuum_step_hafnia_less_silica_eV": -0.523, "slab_gap_eV": 4.504, "highest_filled_state_shares": {"O": 0.91, "Si": 0.0, "Hf": 0.03, "La": 0.04, "Li": 0.01}, "lowest_empty_state_shares": {"O": 0.39, "Si": 0.0, "Hf": 0.6, "La": 0.01, "Li": 0.0}, "threshold_shift_V": -1.317, "largest_force_left_eV_per_angstrom": 0.104, "dopants": {"La": {"effective_coordination_number": 5.11, "oxygen_bond_angstrom": 2.418, "share_of_its_oxygens_on_Si": 0.61, "share_of_its_oxygens_on_Hf": 0.56}, "Li": {"effective_coordination_number": 3.51, "oxygen_bond_angstrom": 1.989, "share_of_its_oxygens_on_Si": 0.36, "share_of_its_oxygens_on_Hf": 0.71}}, "Si_O_Si_bridges": 40, "oxygens_on_one_Si": 16, "O_O_bonds": 0}, "structure_from_the_learned_potentials": {"cell_angstrom": [10.5, 10.5, 29.0], "elements": "O Si O Si O O Si Si O Si O Si O O O O Si O O O O Si Si O O O Si O O O O O Si O O O O Si O O O O Si O O Si Si Si O O O Si O O Si O O O O O O Si Si O O O O O Si Si Si Si O Hf O O Hf O O O Hf Hf O O O Hf O Hf O Hf O O Hf O O O O Hf O O O O O Hf Hf O O Hf Hf O O Hf Hf O Hf O O Hf O O O O O O O O Hf O Hf O Hf O O O O O O Hf O O O Hf Hf Hf La La O Li O La O Li O Li O Li O O O La", "tags": "0011100001111100010101111001100101010111011010111111001101100000000000111122222221121211112122221211111121212222222221211112222111221212111121111111111111111111", "positions_angstrom": [[10.264, 2.8, 5.665], [2.263, 7.018, 7.209], [3.506, 6.972, 11.378], [6.7, 0.398, 12.483], [1.704, 4.518, 12.851], [3.798, 2.827, 8.454], [10.419, 5.594, 7.705], [8.931, 3.667, 6.174], [3.517, 6.931, 6.206], [2.984, 7.89, 10.177], [4.881, 1.28, 10.309], [3.638, 2.258, 9.988], [7.789, 4.346, 11.822], [4.083, 9.132, 10.136], [2.628, 7.058, 8.79], [5.298, 7.05, 8.03], [6.586, 6.3, 8.622], [5.314, 0.177, 13.291], [7.691, 7.498, 8.687], [8.906, 6.513, 10.791], [1.378, 5.684, 7.026], [1.894, 0.686, 11.719], [7.443, 7.357, 14.177], [9.071, 2.59, 10.178], [0.392, 0.152, 11.311], [4.754, 1.205, 6.513], [3.985, 2.627, 6.85], [6.44, 9.883, 11.149], [7.844, 0.127, 13.609], [5.816, 10.239, 8.483], [1.142, 0.468, 6.295], [2.691, 10.044, 12.465], [9.658, 3.0, 8.735], [3.208, 8.988, 15.589], [2.437, 2.69, 6.301], [3.883, 3.374, 13.834], [10.167, 6.987, 8.481], [7.542, 5.861, 11.385], [3.396, 3.439, 11.146], [8.867, 8.071, 14.524], [7.506, 3.908, 5.387], [1.487, 8.378, 10.633], [5.307, 10.226, 10.029], [3.308, 9.922, 7.605], [1.787, 1.953, 12.738], [5.055, 7.336, 6.443], [0.454, 9.515, 10.135], [9.058, 7.505, 9.521], [6.43, 5.844, 10.181], [7.106, 1.824, 11.787], [9.441, 8.98, 10.006], [2.78, 3.255, 12.723], [1.452, 8.335, 6.701], [1.031, 9.946, 8.702], [1.232, 4.976, 14.382], [2.383, 1.278, 10.271], [5.306, 8.948, 6.219], [2.139, 6.272, 14.69], [7.128, 6.747, 12.685], [5.923, 6.235, 5.577], [10.247, 4.506, 8.887], [1.723, 9.815, 7.28], [6.281, 4.722, 6.149], [6.855, 5.044, 7.638], [4.933, 3.802, 6.221], [8.547, 2.899, 7.556], [9.44, 5.187, 6.484], [0.447, 2.175, 8.15], [0.943, 2.064, 6.58], [4.836, 10.209, 7.178], [2.643, 10.475, 16.074], [8.369, 2.824, 11.652], [0.406, 7.586, 19.524], [2.743, 7.058, 16.436], [0.66, 6.338, 23.549], [0.655, 8.78, 23.611], [9.41, 2.392, 23.188], [2.406, 6.387, 21.59], [4.156, 6.337, 23.548], [2.407, 1.14, 21.606], [2.406, 7.633, 23.18], [5.898, 1.168, 19.418], [3.821, 1.053, 15.892], [9.407, 9.112, 21.797], [9.246, 2.822, 15.959], [5.909, 2.392, 23.188], [4.255, 10.38, 19.939], [6.254, 7.005, 16.893], [5.603, 6.852, 18.76], [0.335, 3.536, 17.185], [5.904, 6.391, 21.59], [6.658, 2.993, 19.297], [0.659, 4.974, 22.072], [2.407, 3.858, 21.791], [7.658, 8.78, 23.613], [0.658, 3.536, 23.607], [7.076, 1.016, 17.723], [9.407, 7.636, 23.181], [6.26, 2.571, 15.796], [3.949, 4.996, 19.942], [7.64, 10.48, 19.981], [6.144, 8.198, 14.628], [1.53, 2.484, 18.338], [9.453, 6.183, 19.325], [4.157, 10.226, 22.088], [0.739, 0.055, 19.893], [9.41, 6.388, 21.594], [9.362, 0.888, 19.403], [7.659, 10.228, 22.091], [5.909, 3.862, 21.793], [7.659, 1.094, 23.565], [2.408, 2.39, 23.189], [0.657, 10.226, 22.089], [9.411, 3.858, 21.789], [7.661, 4.974, 22.07], [0.661, 1.093, 23.565], [4.156, 8.778, 23.609], [0.807, 9.046, 18.276], [4.159, 1.092, 23.564], [6.043, 8.954, 17.289], [0.596, 5.052, 19.916], [9.592, 10.02, 17.965], [2.777, 7.798, 18.418], [5.909, 9.116, 21.801], [7.661, 3.537, 23.603], [5.908, 1.144, 21.606], [5.907, 7.634, 23.18], [8.414, 7.3, 17.747], [9.524, 6.808, 16.018], [1.458, 3.714, 15.423], [4.157, 4.974, 22.072], [2.406, 9.113, 21.798], [4.25, 2.1, 18.607], [9.408, 1.139, 21.608], [0.654, 7.847, 16.622], [7.656, 6.34, 23.543], [7.798, 5.292, 19.991], [2.65, 1.18, 19.328], [9.334, 2.624, 18.491], [4.533, 6.318, 16.13], [4.157, 3.535, 23.605], [7.534, 2.963, 17.284], [2.285, 6.09, 19.418], [5.91, 5.009, 19.384], [4.151, 3.459, 16.096], [9.906, 1.024, 14.335], [7.554, 6.152, 15.329], [8.861, 4.041, 14.288], [1.211, 0.325, 15.461], [4.121, 8.549, 13.193], [2.364, 10.352, 17.742], [7.768, 9.237, 18.192], [2.173, 5.345, 17.54], [2.642, 5.381, 11.322], [10.179, 5.407, 14.606], [4.671, 8.575, 18.872], [9.363, 2.695, 12.905], [9.824, 5.242, 17.497], [6.416, 4.741, 17.446], [6.042, 0.126, 15.63]]}, "structure_after_r2SCAN": {"cell_angstrom": [10.5, 10.5, 29.0], "elements": "O Si O Si O O Si Si O Si O Si O O O O Si O O O O Si Si O O O Si O O O O O Si O O O O Si O O O O Si O O Si Si Si O O O Si O O Si O O O O O O Si Si O O O O O Si Si Si Si O Hf O O Hf O O O Hf Hf O O O Hf O Hf O Hf O O Hf O O O O Hf O O O O O Hf Hf O O Hf Hf O O Hf Hf O Hf O O Hf O O O O O O O O Hf O Hf O Hf O O O O O O Hf O O O Hf Hf Hf La La O Li O La O Li O Li O Li O O O La", "tags": "0011100001111100010101111001100101010111011010111111001101100000000000111122222221121211112122221211111121212222222221211112222111221212111121111111111111111111", "positions_angstrom": [[10.264, 2.8, 5.665], [2.263, 7.018, 7.209], [3.538, 6.89, 11.315], [6.801, 0.298, 12.388], [1.81, 4.443, 12.666], [3.798, 2.827, 8.454], [10.419, 5.594, 7.705], [8.931, 3.667, 6.174], [3.517, 6.931, 6.206], [3.004, 7.864, 10.173], [4.937, 1.228, 10.313], [3.701, 2.196, 9.956], [7.814, 4.284, 11.786], [4.137, 9.072, 10.119], [2.628, 7.058, 8.79], [5.298, 7.05, 8.03], [6.586, 6.3, 8.622], [5.415, 0.048, 13.174], [7.691, 7.498, 8.687], [8.915, 6.452, 10.742], [1.378, 5.684, 7.026], [2.032, 0.603, 11.697], [7.58, 7.298, 14.044], [9.075, 2.538, 10.144], [0.487, 0.123, 11.339], [4.754, 1.205, 6.513], [3.985, 2.627, 6.85], [6.553, 9.81, 11.045], [7.956, -0.007, 13.48], [5.816, 10.239, 8.483], [1.142, 0.468, 6.295], [2.806, 9.922, 12.392], [9.658, 3.0, 8.735], [3.39, 8.906, 15.388], [2.437, 2.69, 6.301], [4.055, 3.416, 13.696], [10.167, 6.987, 8.481], [7.558, 5.789, 11.333], [3.498, 3.396, 11.06], [9.02, 7.998, 14.322], [7.506, 3.908, 5.387], [1.509, 8.346, 10.616], [5.346, 10.177, 10.023], [3.308, 9.922, 7.605], [1.987, 1.872, 12.71], [5.055, 7.336, 6.443], [0.485, 9.496, 10.148], [9.061, 7.5, 9.524], [6.427, 5.788, 10.153], [7.156, 1.761, 11.755], [9.469, 8.96, 10.042], [2.921, 3.212, 12.635], [1.452, 8.335, 6.701], [1.031, 9.946, 8.702], [1.395, 4.946, 14.188], [2.457, 1.202, 10.23], [5.306, 8.948, 6.219], [2.337, 6.231, 14.441], [7.118, 6.718, 12.584], [5.923, 6.235, 5.577], [10.247, 4.506, 8.887], [1.723, 9.815, 7.28], [6.281, 4.722, 6.149], [6.855, 5.044, 7.638], [4.933, 3.802, 6.221], [8.547, 2.899, 7.556], [9.44, 5.187, 6.484], [0.447, 2.175, 8.15], [0.943, 2.064, 6.58], [4.836, 10.209, 7.178], [2.803, 10.392, 15.855], [8.406, 2.77, 11.623], [0.623, 7.436, 19.277], [2.921, 6.96, 16.22], [0.855, 6.173, 23.269], [0.85, 8.615, 23.33], [9.604, 2.227, 22.908], [2.6, 6.222, 21.31], [4.35, 6.172, 23.267], [2.602, 0.975, 21.326], [2.6, 7.468, 22.899], [6.128, 0.997, 19.155], [3.949, 0.994, 15.671], [9.601, 8.947, 21.517], [9.46, 2.747, 15.751], [6.103, 2.227, 22.908], [4.457, 10.239, 19.674], [6.42, 6.923, 16.722], [5.779, 6.697, 18.564], [0.556, 3.467, 16.995], [6.098, 6.226, 21.309], [6.895, 2.819, 19.059], [0.854, 4.81, 21.792], [2.601, 3.693, 21.511], [7.852, 8.615, 23.332], [0.852, 3.372, 23.326], [7.379, 0.879, 17.484], [9.601, 7.471, 22.9], [6.458, 2.436, 15.6], [4.123, 4.836, 19.665], [7.846, 10.297, 19.718], [6.306, 8.135, 14.567], [1.819, 2.391, 18.051], [9.626, 6.072, 19.08], [4.352, 10.062, 21.808], [0.931, -0.068, 19.629], [9.604, 6.223, 21.313], [9.549, 0.749, 19.128], [7.853, 10.063, 21.81], [6.103, 3.698, 21.513], [7.853, 0.93, 23.285], [2.602, 2.225, 22.908], [0.852, 10.062, 21.809], [9.605, 3.693, 21.509], [7.855, 4.809, 21.79], [0.855, 0.928, 23.285], [4.35, 8.613, 23.328], [1.014, 8.928, 18.058], [4.353, 0.927, 23.284], [6.18, 8.864, 17.182], [0.777, 4.896, 19.628], [9.799, 9.88, 17.706], [2.972, 7.672, 18.19], [6.103, 8.951, 21.521], [7.855, 3.372, 23.323], [6.102, 0.979, 21.326], [6.101, 7.469, 22.899], [8.579, 7.212, 17.551], [9.699, 6.743, 15.82], [1.626, 3.682, 15.213], [4.351, 4.809, 21.791], [2.601, 8.948, 21.517], [4.495, 1.955, 18.352], [9.603, 0.974, 21.327], [0.845, 7.757, 16.381], [7.85, 6.175, 23.263], [7.995, 5.129, 19.717], [2.874, 1.065, 19.07], [9.591, 2.501, 18.257], [4.709, 6.229, 15.922], [4.351, 3.37, 23.324], [7.752, 2.842, 17.046], [2.465, 5.957, 19.168], [6.097, 4.839, 19.142], [4.35, 3.401, 15.954], [10.027, 0.88, 14.163], [7.723, 6.073, 15.159], [9.085, 3.942, 14.181], [1.358, 0.214, 15.272], [4.263, 8.386, 13.098], [2.564, 10.232, 17.515], [7.962, 9.123, 17.975], [2.338, 5.236, 17.277], [2.732, 5.27, 11.135], [10.35, 5.385, 14.393], [4.863, 8.456, 18.666], [9.467, 2.632, 12.804], [9.994, 5.16, 17.251], [6.559, 4.59, 17.207], [6.147, 0.032, 15.493]]}, "run_times": ["melt and quench of 2 cells with the learned potential PET-MAD, 64 runs (160 atoms): 3,018 to 5,734 s each on 4 vCPUs (AMD EPYC, Intel Xeon).", "r²SCAN relaxation, 128 runs (160 atoms): 147 to 932 s each on 16 vCPUs (AMD EPYC, Intel Xeon).", "HSE06 single point, 4 runs (160 atoms): 391 to 880 s each on 16 vCPUs (AMD EPYC, Intel Xeon)."]}